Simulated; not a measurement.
{"fragment": "AlI3", "formula": "AlI3", "covered_by": "Cl*, 10 in the cell, or 8.6 a nm²", "face": "Al₃Sc(111)", "about": "Part of a network of reactions for the thermal atomic layer deposition of Al3Sc on itself. The slab was cut from the crystal at rev-vdW-DF2's lattice (a = 4.094 Å), and is 7.3 Å thick, with its lowest 50% of atoms held and Al and Sc outermost. In rev-vdW-DF2 it had the lowest surface energy of 9 endings of 5 low-index faces that aren't polar, each in its smallest cell, at chemical potentials midway between those of the film's equilibria with its two neighbouring solids. In rev-vdW-DF2's tests of this slab with Cl, CO and an adatom, a finer k-mesh than the energies' moved an energy of adsorption by up to 0.03 eV (2.3%), a wider cell (where the site was the same) by 0.04 eV (2.8%), and more held layers by 0.11 eV (7.6%), where the percentages are of those energies' mean size.", "method": "Plane-wave PAW DFT in our DFT code. rev-vdW-DF2 made the structures and vibrations, from starts that learned potentials proposed, and r²SCAN+rVV10, optB88-vdW and RPBE are single points on those structures. optB88-vdW is close kin to rev-vdW-DF2, so their agreement shows little. RPBE has no dispersion, so it binds large fragments too weakly, to the slab and to each other. A star marks what is adsorbed. Energies are electronic, with no zero-point energy unless they say so. PET-MAD ran with D3 dispersion. The slab is Al48Sc16, with its lowest 32 atoms held, in a cell of 1.16 nm² by 25 Å, with a dipole correction. Its k-mesh is 2×2 shifted for structures and 3×3 shifted for energies, which are extrapolated from a Gaussian smearing of 0.2 eV. Each energy had a search for lower electronic states. rev-vdW-DF2's also tested for a magnet, and the other methods have spin only where it found one. In a bond or a structure the slab's atoms are marked (s) and the layer's (l), and z is from the slab's highest atom under the layer alone. Atoms count as bonded within 1.22 times the sum of their covalent radii plus 0.1 Å, and hollows of different stacking aren't told apart. Wavenumbers are with the slab held still, so by the reduced mass the stretch of a bond to one of its atoms is too low, by up to about half where that atom is much the lighter. The layer is held still too, so the stretch of a heavy atom's bond to one of its light atoms can be several times too low. The layer's copies are spectators, and whatever the equation names is added to them. Every structure has that same count, which stay whole on the slab but are arranged anew, and its energy is taken against the layer alone, as its own search arranged it, which needn't be the lowest way. What is added can squeeze the spectators into the rest of a small cell, which can cost more than on a wide face at this coverage. Only a metal atom that is added, bare or in a complex, may bond to spectators, and not if one of its ligands is their like. Any other bond to one counts as another species, and so as another step. Whether such a layer would form, or last at a process's temperature, isn't tested here.", "the_layer_alone_in_rev-vdW-DF2": {"copies_by_their_bonds": {"Cl to 1 Al and 1 Sc": 10}}, "known_errors": ["Against 9 binding energies of H, O and small molecules on Ru, Rh and Ir, derived from measurements, the mean absolute error was 0.33 eV (29% of the mean size) in rev-vdW-DF2, 0.49 (43%) in r²SCAN+rVV10, 0.33 (29%) in optB88-vdW and 0.29 (25%) in RPBE. In rev-vdW-DF2, all of them were too strong. RPBE's error is mostly that of NH₃ and two alkanes, which it binds too weakly or not at all. In rev-vdW-DF2, 7 differences between them of over 0.2 eV (0.61 on average) were 25% off, and 100% had the right sign. So rev-vdW-DF2 missed our pass mark (0.2 eV and 25%, with differences under 50% off and 85% right in sign). Trends between faces are barely tested. No measured case had a halogen, a precursor or a large ligand, or was on Mo or a compound.", "In all 26 whole reactions that were checked against tabulated enthalpies (of metal halides, carbonyls and RuO₄), all four methods put the way from the gaseous precursor to the film too far uphill, by a mean 1.6 to 1.9 eV a molecule (47% to 57% of the mean size). Their spread doesn't show this error, and how it's shared among the steps is unknown.", "That check is of clean faces. Among spectators only two values were checked, water's binding among O on Ru and CO's barrier to burning among O on Rh (with 0.44 of a layer, against the measured 0.5), and the mean absolute error was 0.18 eV (20% of the mean size) in rev-vdW-DF2, 0.33 (37%) in r²SCAN+rVV10, 0.18 (21%) in optB88-vdW and 0.27 (30%) in RPBE. These are too few for a pass.", "A lower arrangement may exist. A fragment that is no step's reactant has seldom had such a start.", "Of 161 random states and tops on covered faces, a search twice as long from another seed found one lower by over 0.1 eV for 29 (18%), by 1.12 eV at most, and only a higher one for 25. It found one for 1 of the 2 that had none.", "In 14 random cases with no spin in the narrower cells, VASP's r²SCAN+rVV10 gave the saddles' heights over their two ends within 0.008 eV of this program's on average (1.0% of their mean size), and 0.04 eV at worst."], "search": "The learned potential PET-MAD relaxed 56 starts, and then 32 changes to the lowest. The starts brought the free molecule down onto the layer or into a hole in it, or took its poses from the clean face, so a lower form may lie behind a barrier. Some were set aside, as a spectator rose out of contact with the slab (1 start). Another learned potential relaxed the lowest again. DFT relaxed 5 of the proposed structures.", "reaction": "AlI3(g) → AlI3*", "its_energy_eV": {"covered": {"rev-vdW-DF2": -0.73, "r²SCAN+rVV10": -0.83, "optB88-vdW": -0.88, "RPBE": 0.65, "range": "1.53 eV, 198% of their mean size (0.15 eV without RPBE)", "signs": "differ, but only by RPBE's"}, "clean": {"rev-vdW-DF2": -2.52, "r²SCAN+rVV10": -2.53, "optB88-vdW": -2.54, "RPBE": -1.27}}, "rise_from_the_clean_face_eV": {"rev-vdW-DF2": 1.8, "r²SCAN+rVV10": 1.7, "optB88-vdW": 1.67, "RPBE": 1.92, "range": "0.25 eV, 14% of their mean size (0.13 eV without RPBE)", "signs": "agree"}, "in_rev-vdW-DF2": {"bonded": "it lies clear of the slab; Al to a spectator's Cl", "bonded_on_the_clean_face": "Al to 2 Al and 1 Sc; I to 1 Sc (×3)", "bonds_to_the_slab_Å": "none, and the nearest contact is 4.04 Å", "own_bonds_Å": {"Al1–I2": 2.51, "Al1–I3": 2.49, "Al1–I4": 2.52}, "bader_charge_e": 0.13, "bader_charges_e": {"Al1": 2.12, "I2": -0.66, "I3": -0.67, "I4": -0.65}, "work_function_eV": {"the_layer_alone": 5.17, "with_it": 5.66}, "wavenumbers_cm-1": "13 21 29 39 40 47 69 71 130 216 357 393", "to_the_nearest_spectators_Å": ["Al1–Cl(l) 2.42", "I4–Cl(l) 3.58", "I2–Cl(l) 3.66"], "structure_Å": "Al1 0.00 0.00 4.02; I2 1.38 -2.09 3.90; I3 -1.86 0.13 5.66; I4 1.46 2.02 3.67; Cl(l) -1.32 0.04 2.00; Cl(l) 1.40 5.02 1.71; Cl(l) 1.47 -5.06 1.76"}, "notes": ["AlI3* is bound differently on the clean face (Al to 2 Al and 1 Sc; I to 1 Sc (×3)), so the two faces' values are of unlike states."], "run_times": ["a search for a fragment's layers with the learned potential PET-MAD (80 atoms): 886 s on 16 vCPUs (AMD EPYC).", "anneals by molecular dynamics, and relaxations with a learned potential, and not DFT (74 atoms): 28 s on one shared H100.", "relaxations with a learned potential, and not DFT, 2 runs (74 to 78 atoms): 1 s each on one shared H100.", "rev-vdW-DF2 relaxation of a slab in our DFT code, 9 runs (74 to 78 atoms): 23 to 166 s each on 16 vCPUs (AMD EPYC, Intel Xeon).", "rev-vdW-DF2 single point on a slab in our DFT code, with a search for lower electronic states, 5 runs (74 to 78 atoms): 25 to 237 s each on 16 vCPUs (AMD EPYC, Intel Xeon).", "a search for a fragment's poses with the learned potential PET-MAD (68 atoms): 763 s on 16 vCPUs (AMD EPYC).", "a search for a fragment's poses among spectators with the learned potential PET-MAD (78 atoms): 346 s on 16 vCPUs (Intel Xeon).", "r²SCAN+rVV10 single point on a slab in our DFT code, with a search for lower electronic states, 2 runs (74 to 78 atoms): 120 to 137 s each on 16 vCPUs (Intel Xeon).", "optB88-vdW single point on a slab in our DFT code, with a search for lower electronic states, 2 runs (74 to 78 atoms): 42 to 51 s each on 16 vCPUs (Intel Xeon).", "RPBE single point on a slab in our DFT code, with a search for lower electronic states, 2 runs (74 to 78 atoms): 18 to 56 s each on 16 vCPUs (AMD EPYC, Intel Xeon).", "rev-vdW-DF2 force constants of an adsorbate by finite differences in our DFT code (78 atoms): 482 s on 16 vCPUs (Intel Xeon)."]}